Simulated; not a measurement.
{"formula": "ScSe2", "space_group": "C2/m", "property": "surface energy and band edges", "of": {"face": "(2 0 -1)", "termination": "Se, with ScSe at 1.00 Å beneath it as cut"}, "method": {"name": "r²SCAN on a slab, with HSE06 for the band edges that are marked so", "program": "dft", "known_error": "In our tests on ten faces, ionisation energies were on average 0.4 eV off in HSE06 and 0.8 in r²SCAN, and up to 1.1 and 1.7 too low (MgO), and seven faces' affinities 0.3 and 0.4 eV off on average, and up to 0.9 and 1.2; the surface energy is untested."}, "notes": ["The cut breaks 6.3 Sc–Se (2.68 Å) bonds per nm², for the two new faces together.", "The slab is bare and stoichiometric. A learned potential (PET-OMat) chose its cut and starting positions, from which r²SCAN relaxed it, with its middle held. A reconstruction may have been missed."], "caution": "The crystal's structure or ground state is in some doubt; see the notes after the results.", "structure": {"cell": {"a": 14.258, "b": 3.891, "c": 5.368, "beta": 99.61}, "sites": [["Sc", "4i", 0.1761, 0, 0.2168], ["Se", "4i", 0.1872, 0, 0.7228], ["Se", "4i", 0.459, 0, 0.7884]], "relaxed_in": "r²SCAN", "starting_structure": "a calculated one from the Alexandria database", "slab": {"atoms": 30, "thickness_A": 23.1, "surface_cell": {"a": 3.89, "b": 8.41, "gamma": 76.6}}}, "values": {"surface_energy_J_per_m2": 0.35, "ionisation_energy_eV": 5.43, "electron_affinity_eV": 5.02, "ionisation_energy_hse06_eV": 5.68, "electron_affinity_hse06_eV": 4.78, "gap_at_face_eV": 0.41, "tensile_surface_stress_averaged_over_directions_N_per_m": 0.2, "outer_atoms_move_out_from_slab_middle_A": {"Se": -0.07}}, "ground_state": {"method": "r²SCAN", "program": "dft", "energy_above_hull_meV_per_atom": 58, "magnetic_order": "none"}, "notes_on_the_results": {"notes": ["The remaining notes are on the crystal's structure and ground state.", "In r²SCAN, a gap as narrow as this crystal's is often half the real one, or less."]}, "run_times": {"this_property": ["The learned potential PET-OMat, first guess at the structure, which DFT may not use (6 atoms): 7 s on 4 vCPUs (AMD EPYC).", "The learned potential PET-OMat, screening and relaxations of candidate slabs, 3 runs (at most 128 atoms): from 39 s (1 face) to 2.7 min (14 faces) on 16 vCPUs, summing to 4.4 min.", "r²SCAN relaxation in a fixed cell, 6 runs (cell with vacuum): from 14 s (18 atoms, 18 k-points, 4 steps) to 2.0 min (72 atoms, 12 k-points, 8 steps) on 16 vCPUs (AMD EPYC), summing to 4.7 min.", "r²SCAN single point, 7 runs: from 13 s (6 atoms, 224 k-points) to 50 s (18 atoms, 32 k-points, cell with vacuum) on 4 vCPUs (AMD EPYC), summing to 2.7 min.", "r²SCAN single point, 5 runs (cell with vacuum): from 16 s (48 atoms, 5 k-points) to 70 s (72 atoms, 16 k-points) on 16 vCPUs (AMD EPYC), summing to 2.9 min.", "r²SCAN single point with band energies, 3 runs (cell with vacuum): from 37 s (24 atoms, 32 k-points, bands at 32 k-points) to 2.2 min (72 atoms, 16 k-points, bands at 15 k-points) on 16 vCPUs (AMD EPYC), summing to 3.7 min.", "r²SCAN single point with band energies, 2 runs (6 atoms, bands at 1 k-point): 7 s (135 k-points) and 10 s (144 k-points) on 4 vCPUs (AMD EPYC).", "HSE06 single point with band energies (6 atoms, 135 k-points, bands at 6 k-points): 18 s on 16 vCPUs (AMD EPYC).", "HSE06 single point, 3 runs (cell with vacuum): from 35 s (18 atoms, 10 k-points) to 2.5 min (48 atoms, 5 k-points) on 16 vCPUs (AMD EPYC), summing to 4.3 min.", "Together these used 5.6 vCPU-hours.", "These runs were for 3 cuts of its faces together."]}}